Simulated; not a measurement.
{"formula": "SrCaMg30O32", "space_group": "P4/mmm", "property": "orbital make-up of the electronic states", "method": {"name": "r²SCAN, with Löwdin's projections of the states", "program": "our DFT code", "known_error": "In our tests on 61 crystals, our DFT code and VASP agreed within 0.05 eV on a centre and 1 point on a share nine times in ten, but another choice of orbitals often changes a share by 10 to 60% of itself, and typically moves a centre by 0.1 eV, or by 0.3 for an early metal's d and 0.7 for a metal's p."}, "notes": ["Our DFT code projects the states on free atoms' orbitals, made orthogonal by Löwdin's method, and our own script averages over energy, so counts and shares are approximate.", "A shell's centre is the mean energy of the middle 80% of its filled states, over all its element's atoms, and its marks are the means around their 10% and 90% points. Its count includes its share of the bonds, so a formally empty shell has one too.", "What a shell has below the lowest energy that is counted, as in the 2s bands of N, O and F, is left out, so its count can be short.", "Energies are from the valence-band top, and states are counted down to −12 eV. A shell may have gaps between its marks, so its centre is a mean and needn't be a level. Weight in a distant band can pull a mark far out, and the centre too.", "The shares of the highest filled and the lowest empty state are means over any states that are degenerate with them. Those within 0.3 eV can differ, since a flatter band nearby can outweigh that state.", "The empty d shells of Sr and Ca are projected on for the shares, and not for the counts.", "The d shells of Sr and Ca are wide enough to take in part of the neighbours' states, so their weight in the filled states can be too high.", "The remaining notes are on the crystal's structure and ground state.", "The gap in r²SCAN is typically 20 to 30% too narrow, by our tests."], "caution": "Some of these results are doubtful; see the notes after them.", "values": {"filled_shells": {"O 2p": {"electrons_per_atom": 5.5, "centre_eV": -1.75, "lower_mark_eV": -3.6, "upper_mark_eV": -0.5}}, "shares_within_0.3_eV_of_the_valence_band_top_percent": {"O 2p": 97, "the rest": 3}, "shares_within_0.3_eV_of_the_conduction_band_bottom_percent": {"O 2p": 3, "the rest": 97}, "shares_of_the_highest_filled_state_percent": {"O 2p": 98, "the rest": 2}, "shares_of_the_lowest_empty_state_percent": {"the rest": 100}}, "structure": {"cell": {"a": 8.54, "c": 8.536}, "sites": [["Sr", "1a", 0, 0, 0], ["Ca", "1c", 0.5, 0.5, 0], ["Mg", "1b", 0, 0, 0.5], ["Mg", "1d", 0.5, 0.5, 0.5], ["Mg", "2e", 0, 0.5, 0.5], ["Mg", "2f", 0, 0.5, 0], ["Mg", "4j", 0.2521, 0.2521, 0], ["Mg", "4k", 0.2502, 0.2502, 0.5], ["Mg", "8s", 0.2549, 0, 0.2555], ["Mg", "8t", 0.2473, 0.5, 0.2536], ["O", "2g", 0, 0, 0.2705], ["O", "2h", 0.5, 0.5, 0.2628], ["O", "4i", 0, 0.5, 0.256], ["O", "4l", 0.269, 0, 0], ["O", "4m", 0.2532, 0, 0.5], ["O", "4n", 0.2403, 0.5, 0], ["O", "4o", 0.2489, 0.5, 0.5], ["O", "8r", 0.2499, 0.2499, 0.25]], "relaxed_in": "r²SCAN", "starting_structure": "a calculated one from the Materials Project"}, "ground_state": {"method": "r²SCAN", "program": "our DFT code", "energy_above_hull_meV_per_atom": 58, "magnetic_order": "none"}, "notes_on_the_results": {"notes": ["The rest of the states lies in shells that aren't named, such as most elements' outer s, or in no orbital, as between the atoms. At the conduction-band bottom it is so large that the named shells are a poor description. Most metals' empty p shells aren't projected on, so their neighbours' counts and shares take in part of that weight.", "The remaining notes are on the crystal's structure and ground state.", "Learned potentials relaxed some other structures of this formula and put them higher, and DFT didn't calculate them, so one may still be lower."]}, "run_times": {"this_property": ["Our DFT code, r²SCAN single point with density of states, 2 runs (64 atoms, 3×3×3 k-mesh, 7×7×7 k-mesh for the density of states): 92 to 93 s each on 16 vCPUs (Intel Xeon).", "Of these, the runs added for the analysis of the shells (methods run: r²SCAN) used 25 vCPU-minutes.", "Of these, the runs added for the analysis of the band edges (methods run: r²SCAN) used 25 vCPU-minutes.", "A calculation may also rest on runs that weren't added for it."]}}